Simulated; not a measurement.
{"formula": "ErNiAl4", "space_group": "Cmcm", "property": "Bader charges", "method": {"name": "r²SCAN, with Bader's analysis of the density", "program": "our DFT code", "known_error": "In our tests on ten compounds of lanthanides with 4f in the core, our DFT code's charge on the lanthanide was 0.03 to 0.08 e higher than VASP's, and no other element's differed by more."}, "notes": ["Sites are numbered by element in the order of the structure's list, and are given only where an element's atoms differ by 0.05 e or more.", "A Bader charge is not an oxidation state: in a salt it's usually smaller, and in an alloy it also counts how the atoms share the space.", "Our own script averages the atoms' charges, and gives any maximum of the density on a bond between two like atoms of a non-metal or metalloid to those atoms.", "Electrons between the atoms, as in an electride, count as an atom's unless the density has a maximum there.", "The remaining notes are on the crystal's structure and ground state.", "Er is calculated as trivalent, with its 4f electrons held in the core, so their moment and levels are left out. Its PAW file is pslibrary's, regenerated with an added f projector that was set by agreement with VASP."], "structure": {"cell": {"a": 4.018, "b": 15.208, "c": 6.584}, "sites": [["Er", "4c", 0, 0.3811, 0.25], ["Ni", "4c", 0, 0.7274, 0.25], ["Al", "4a", 0, 0, 0], ["Al", "4c", 0, 0.5763, 0.25], ["Al", "8f", 0, 0.1886, 0.0533]], "relaxed_in": "r²SCAN", "starting_structure": "a calculated one from the Materials Project"}, "values": {"mean_charges_e": {"Er": 1.42, "Ni": -3.73, "Al": 0.58}, "charges_of_unlike_sites_e": {"Al1": -0.41, "Al2": 0.34, "Al3": 1.19}, "mean_basin_volumes_Å3": {"Er": 16.3, "Ni": 27.6, "Al": 14.2}}, "ground_state": {"method": "r²SCAN", "program": "our DFT code", "energy_above_hull_meV_per_atom": 0, "magnetic_order_without_4f_moments": "none"}, "run_times": {"this_property": ["Our DFT code, r²SCAN single point with Bader charges (12 atoms, 480 k-points): 15 s on 16 vCPUs (AMD EPYC)."]}}